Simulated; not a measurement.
{"formula": "NbVIr2", "space_group": "P4/mmm", "property": "magnetic ordering temperature, exchange couplings and magnons", "method": {"name": "r²SCAN linear response, with a classical Monte Carlo", "program": "The DFT code and UppASD 6.0.2"}, "notes": ["The spins are turned slightly, with all the electrons free to relax, and the energy is mapped on E = −Σ J e·e over pairs of unit vectors, so a positive J favours parallel spins.", "The model leaves out anisotropy, which can hold a collinear order against a small gain.", "The Curie–Weiss temperature is much rougher than an ordering temperature, and can have the wrong sign where couplings compete.", "A coupling's neighbours are the number of such pairs that an atom of its first site has, on average.", "The values leave out spin–orbit coupling.", "The remaining notes are on the crystal's structure and ground state.", "r²SCAN can give a metal moments that are too large, or that the real one lacks, and can choose the wrong order."], "caution": "Some of these results are doubtful; see the notes after them.", "structure": {"cell": {"a": 2.827, "c": 7.396}, "sites": [["Nb", "1a", 0, 0, 0], ["V", "1b", 0, 0, 0.5], ["Ir", "2h", 0.5, 0.5, 0.2736]], "relaxed_in": "r²SCAN", "starting_structure": "a calculated one from the Alexandria database"}, "values": {"neel_temperature_K": null, "mean_field_temperature_K": null, "curie_weiss_temperature_K": 269, "model_keeps_the_order": false, "magnon_bandwidth_meV": null, "mean_spins_with_what_they_induce_μB": {"V": 0.89}, "chief_couplings": [{"pair": "V–V", "distance_Å": 2.83, "neighbours": 1, "spins": "parallel", "J_meV": 38.4}, {"pair": "V–V", "distance_Å": 2.83, "neighbours": 2, "spins": "parallel", "J_meV": 26.8}, {"pair": "V–V", "distance_Å": 2.83, "neighbours": 1, "spins": "opposed", "J_meV": 8.0}, {"pair": "V–V", "distance_Å": 4.0, "neighbours": 2, "spins": "parallel", "J_meV": -2.1}, {"pair": "V–V", "distance_Å": 4.0, "neighbours": 2, "spins": "opposed", "J_meV": 0.4}, {"pair": "V–V", "distance_Å": 5.65, "neighbours": 2, "spins": "opposed", "J_meV": -6.2}, {"pair": "V–V", "distance_Å": 5.65, "neighbours": 2, "spins": "parallel", "J_meV": -0.8}, {"pair": "V–V", "distance_Å": 6.32, "neighbours": 2, "spins": "parallel", "J_meV": -1.3}, {"pair": "V–V", "distance_Å": 6.32, "neighbours": 4, "spins": "opposed", "J_meV": -0.7}, {"pair": "V–V", "distance_Å": 6.32, "neighbours": 2, "spins": "opposed", "J_meV": 0.2}, {"pair": "V–V", "distance_Å": 7.92, "neighbours": 8, "spins": "25% opposed", "J_meV": 0.35}, {"pair": "V–V", "distance_Å": 8.48, "neighbours": 3, "spins": "33% opposed", "J_meV": -2.6}, {"pair": "V–V", "distance_Å": 8.48, "neighbours": 1, "spins": "parallel", "J_meV": -0.4}]}, "ground_state": {"method": "r²SCAN", "program": "dft", "energy_above_hull_meV_per_atom": 8, "magnetic_order": "antiferromagnetic"}, "notes_on_the_results": {"notes": ["With all its spins parallel, the crystal lies 9.3 meV per spin above this order in r²SCAN, which is far more than in the model. So its spins don't follow the model, and none of these values can be relied on.", "In this calculation it is a metal.", "All of one atom's couplings add up to: V +90.9 meV. In such a sum each counts as positive where it favours this order. The model fades them out between 12 and 24 Å, and each sum is of the faded ones, though the chief couplings are given whole. Pairs that the crystal's symmetry relates have different couplings in this order, which no Heisenberg model on a rigid lattice would give. One cause may be that the order strains the cell, so that the pairs' lengths differ from those listed by up to 0.10 Å. The couplings are therefore averaged for all but the magnons, and then add up to: V +51.1 meV. In the model, parallel spins lie 9.2 meV per spin below this order, with the structure held.", "Cooled in UppASD, the model ends in a spiral or canted state, 12 meV per spin below this order. That gain is 32.7% of the cooled state's energy. In that state the V–V pairs at 2.83 Å that are opposed in this order have a mean cosine of +0.71, and the V–V pairs at 2.83 Å that are parallel in this order have a mean cosine of +0.73.", "In a classical Monte Carlo (UppASD) the cooled state orders at 68 K, against 294 K in mean field. Since that state isn't the collinear order that was calculated, neither of its temperatures is given as a value. Couplings from small turns may not hold so far from the calculated order, so they suggest only that turning some spins would lower it. In one direction its order has next to no stiffness, since its layers or chains are hardly coupled or since couplings cancel, and a lone layer or chain of such spins never quite orders. So the Monte Carlo's figure is only an estimate: the temperature at which the order spreads across the finite sample that was simulated, or across one of its layers. Whether and where the real crystal orders would depend on its anisotropy and on quantum fluctuations, which are left out.", "The response is on a k-mesh of 595 points, with a smearing of 0.1 eV.", "A metal's distant couplings converge slowly. In our test on 142 metals of up to 16 atoms, by the force theorem, a k-mesh 1.5 times as fine, with the couplings faded out by 36 Å, changed the mean-field temperature by a median 1%. It changed those stiffnesses and magnon speeds that we would give as values by a median 3%, and one in ten by over 14%, and it reversed the order's stability against small turns in 9 of the metals.", "The remaining notes are on the crystal's structure and ground state.", "In its magnetic order, a distortion shifts atoms by up to 0.04 Å, which is averaged out in the structure that is given."]}, "run_times": {"this_property": ["r²SCAN single point (16 atoms, 60 k-points, spin-polarised, light settings): 20 s on 4 vCPUs (AMD EPYC).", "r²SCAN single point with exchange couplings (16 atoms, 595 k-points, spin-polarised): 13 min on 16 vCPUs (Intel Xeon).", "UppASD, classical Heisenberg Monte Carlo temperature scan with the model's ground state and spin waves (4 spins and 1,980 couplings per cell, supercells of some thousands of spins): 16 min on 2 vCPUs (AMD EPYC).", "Together these used 4.1 vCPU-hours."]}}